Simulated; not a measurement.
{"formula": "SrNi2Ge", "space_group": "R-3m", "property": "relaxed structure and formation energy", "method": {"name": "r²SCAN", "program": "dft", "known_error": "On alloys and other crystals with few anions or none in our tests, it missed measured formation enthalpies by 0.05 eV per atom and volumes by 1.5% on average. Its competing phases and elements may have used any of our builds. Put on one zero, their energies agreed within 0.13 meV per atom in nine of ten, but about one magnetic run in fifty ended in another state."}, "notes": ["A learned potential took the relaxation's first steps, and DFT finished it. No distortion of lower symmetry was looked for, except any that an order of spins or orbitals brings, so the crystal may be unstable against one.", "The hull is built from a list of measured and predicted phases of these elements, in the same method. Most of those were relaxed by a learned potential and then loosely by DFT, which in a few left the potential's cell as it was.", "In our tests the cohesive energies of 22 transition metals missed by 0.4 eV per atom on average, and a compound carries its elements' errors in proportion.", "The states at the Fermi level are averaged over about 0.1 eV.", "The formation energy is relative to fcc Sr (ferromagnetic in r²SCAN, unlike the real metal; the moments lower that metal by about 8 meV per Sr atom), ferromagnetic fcc Ni and diamond Ge."], "values": {"formation_energy_eV_per_atom": -0.414, "energy_above_hull_meV_per_atom": 1, "cohesive_energy_eV_per_atom": 4.16, "band_gap_eV": 0.0, "states_at_fermi_level_per_eV_per_atom": 0.55, "unenhanced_sommerfeld_coefficient_mJ_per_K2_per_mol_of_atoms": 1.31, "density_g_per_cm3": 6.06, "volume_Å3_per_atom": 19.03, "magnetic_order": "none", "dimensions_of_bonding": 3, "is_polar": false, "nearest_neighbours_Å": {"Ni–Ge": 2.39, "Sr–Ni": 2.95}, "neighbours": {"Sr": "8 Ni (2 at 2.95 and 6 at 3.29 Å) and 6 Ge at 3.53 Å", "Ni": "3 Ge at 2.39 Å, 3 Ni at 2.46 Å and 4 Sr (1 at 2.95 and 3 at 3.29 Å)", "Ge": "6 Ni at 2.39 Å and 6 Sr at 3.53 Å [icosahedron]"}, "lowest_mixture_of_other_formulas": [{"formula": "SrNiGe", "space_group": "P2_13", "share_of_atoms": 0.75, "formation_energy_eV_per_atom": -0.554, "structure_is_by_analogy": true}, {"formula": "Ni", "share_of_atoms": 0.25}], "energy_above_that_mixture_meV_per_atom": 1}, "structure": {"cell": {"a": 4.095, "c": 15.724}, "sites": [["Sr", "3a", 0, 0, 0], ["Ni", "6c", 0, 0, 0.1879], ["Ge", "3b", 0, 0, 0.5]], "relaxed_in": "r²SCAN", "before_relaxation": {"source": "a calculated one from the Alexandria database", "space_group": "R-3m", "cell": {"a": 4.134, "c": 15.84}, "sites": [["Sr", "3a", 0, 0, 0], ["Ni", "6c", 0, 0, 0.1888], ["Ge", "3b", 0, 0, 0.5]]}}, "notes_on_the_results": {"notes": ["The SrNiGe in the mixture lies 3 meV per atom below a measured form, which is in space group Pnma (COD 4335169).", "Another structure of this formula, one from the Materials Project in space group P6_3/mmc, is level with the crystal, and has nearly the same volume.", "No lower state came from starting with parallel or opposed spins."]}, "run_times": {"relaxation_and_ground_state": ["The learned potential PET-OMat, first guess at the structure, which DFT may not use (4 atoms): 9 s on 4 vCPUs (AMD EPYC).", "r²SCAN single point, 9 runs: from 8 s (4 atoms, 500 k-points, light settings) to 25 s (8 atoms, 392 k-points, spin-polarised, light settings) on 4 vCPUs (Intel Xeon), summing to 2.2 min.", "r²SCAN single point, 2 runs (8 atoms, 250 k-points, spin-polarised, light settings): 10 to 11 s each on 16 vCPUs (Intel Xeon).", "r²SCAN relaxation (4 atoms, 675 k-points, 5 steps): 14 s on 4 vCPUs (Intel Xeon).", "r²SCAN relaxation (4 atoms, 3,456 k-points, 5 steps): 13 s on 16 vCPUs (Intel Xeon).", "r²SCAN single point with band energies (4 atoms, 675 k-points, bands at 264 k-points): 27 s on 4 vCPUs (Intel Xeon).", "Together these used 21 vCPU-minutes."]}}